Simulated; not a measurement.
{"formula": "Sn2SeS3", "space_group": "Cm", "property": "effective masses", "method": {"name": "r²SCAN+rVV10 without spin–orbit coupling or phonons, as the bare bands' conductivity masses, averaged over each edge's carriers at 300 K", "program": "The DFT code and BoltzTraP2 26.3.1", "known_error": "In our tests against HSE06 with spin–orbit coupling, r²SCAN's mean masses were 8% off for the electrons of 12 semiconductors and 13% off for the holes of nine, which were mostly too light."}, "notes": ["The layers lie in the bc plane.", "A carrier's mass is the harmonic mean over directions.", "The distance to the next band is the least at one k-point, among the states within 0.1 eV of the edge.", "Spin–orbit coupling on its heavy atoms can change the masses markedly.", "Coordinates of k are in the reciprocal axes of the conventional cell.", "The remaining notes are on the crystal's structure and ground state.", "The gap in r²SCAN+rVV10 is typically 20 to 30% too narrow, by our tests."], "caution": "The crystal's structure or ground state is in some doubt; see the notes after the results.", "values": {"electron_mass_mₑ": 0.49, "electron_masses_by_direction_mₑ": {"at 13° from c": 0.36, "along b": 0.4, "at 13° from the normal to the bc plane": 1.2}, "electron_mass_within_layers_mₑ": 0.39, "electron_density_of_states_mass_mₑ": 1.5, "effective_density_of_conduction_states_at_300_K_per_cm3": 4.5e+19, "conduction_bottom_at": "near k = (0.08, 0.47, −0.5)", "distance_to_the_next_conduction_band_eV": 0.14, "hole_mass_mₑ": 0.77, "hole_masses_by_direction_mₑ": {"along b": 0.29, "at 30° from [101]": 2.8, "at 13° from [10−1]": 12}, "hole_mass_within_layers_mₑ": 0.55, "hole_density_of_states_mass_mₑ": 3.3, "effective_density_of_valence_states_at_300_K_per_cm3": 1.5e+20, "valence_top_at": "zone-boundary point k = (1, 0, 0)", "distance_to_the_next_valence_band_eV": 0.05}, "structure": {"cell": {"a": 13.688, "b": 3.704, "c": 6.407, "beta": 117.83}, "sites": [["Sn", "2a", 0, 0, 0], ["Sn", "2a", 0.5004, 0, 0.4974], ["Se", "2a", 0.1332, 0, 0.7982], ["S", "2a", 0.3799, 0, 0.711], ["S", "2a", 0.6196, 0, 0.2848], ["S", "2a", 0.8798, 0, 0.2128]], "relaxed_in": "r²SCAN+rVV10", "starting_structure": "a calculated one from the Open Quantum Materials Database"}, "ground_state": {"method": "r²SCAN+rVV10", "program": "dft", "energy_above_hull_meV_per_atom": 7, "magnetic_order": "none"}, "notes_on_the_results": {"notes": ["The remaining notes are on the crystal's structure and ground state.", "The crystal's relaxation moved far from the starting structure."]}, "run_times": {"this_property": ["r²SCAN+rVV10 single point with band energies, 2 runs (6 atoms, 60 k-points): 8 s (bands at 2 k-points) and 20 s (bands at 112 k-points) on 4 vCPUs (AMD EPYC).", "r²SCAN+rVV10 single point with band energies, 4 runs (6 atoms, 60 k-points): from 11 s (bands at 320 k-points) to 13 s (bands at 248 k-points) on 16 vCPUs (AMD EPYC), summing to 48 s.", "BoltzTraP2, band interpolation and Boltzmann transport (6 atoms, 5 bands, 603 irreducible k-points): 9 s on 4 vCPUs (AMD EPYC).", "Together these used 15 vCPU-minutes."]}}